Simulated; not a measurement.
{"formula": "InAl4S7", "space_group": "Pmn2_1", "property": "effective masses", "method": {"name": "r²SCAN without spin–orbit coupling or phonons, as the bare bands' conductivity masses, averaged over each edge's carriers at 300 K", "program": "The DFT code and BoltzTraP2 26.3.1"}, "notes": ["A carrier's mass is the harmonic mean over directions.", "The distance to the next band is the least at one k-point, among the states within 0.1 eV of the edge.", "Spin–orbit coupling on its heavy atoms can change the masses markedly.", "Spin–orbit coupling splits a degenerate valence top, and can make the holes' density-of-states mass lighter.", "The moments are held in their order, which a real crystal may have lost at 300 K. Another order, even of nearly the same energy, can halve or double a heavy mass.", "Values are capped at 50 mₑ. A heavier mass is only rough, and the interpolation's noise can make it far too light.", "The remaining notes are on the crystal's structure and ground state.", "r²SCAN can choose the wrong magnetic order, or give one to a crystal that really has none."], "caution": "Some of these results are doubtful; see the notes after them.", "structure": {"cell": {"a": 15.118, "b": 6.391, "c": 6.035}, "sites": [["In", "2a", 0, 0.0629, 0], ["Al", "4b", 0.1238, 0.3432, 0.4881], ["Al", "4b", 0.2446, 0.8214, 0.496], ["S", "2a", 0, 0.16, 0.5776], ["S", "4b", 0.1233, 0.6673, 0.6066], ["S", "4b", 0.126, 0.3202, 0.1105], ["S", "4b", 0.2448, 0.1621, 0.6153]], "relaxed_in": "r²SCAN", "starting_structure": "a calculated one from the Alexandria database"}, "values": {"electron_mass_mₑ": 24, "electron_masses_by_direction_mₑ": {"along a": 11, "along c": 44, "along b": "over 50"}, "electron_density_of_states_mass_mₑ": 12, "effective_density_of_conduction_states_at_300_K_per_cm3": 1e+21, "distance_to_the_next_conduction_band_of_its_spin_eV": 0.0, "hole_mass_mₑ": 12, "hole_masses_by_direction_mₑ": {"along a": 7.6, "along c": 9.9, "along b": "over 50"}, "hole_density_of_states_mass_mₑ": 11, "effective_density_of_valence_states_at_300_K_per_cm3": 8.7e+20, "distance_to_the_next_valence_band_of_its_spin_eV": 0.0}, "ground_state": {"method": "r²SCAN", "program": "dft", "energy_above_hull_meV_per_atom": 69, "magnetic_order": "antiferromagnetic"}, "notes_on_the_results": {"notes": ["Electrons: 10.9 mₑ along a, 44.4 along c and 130 along b, with a harmonic mean of 24.5. Their density-of-states mass, with all bands and valleys, is 11.7 mₑ. At the edge's own wavevector, the next band of its spin lies 0.05 eV higher. Among the states within 0.1 eV of the edge, that vertical distance falls to zero.", "Holes: 7.56 mₑ along a, 9.91 along c and 88 along b, with a harmonic mean of 12.3. Their density-of-states mass, with all bands and valleys, is 10.6 mₑ. Two bands of one spin meet at the edge, to within 5 meV.", "The magnetic cell is twice as large as the crystal's primitive cell. That folds the bands, so the next band can be the same one, brought from another wavevector.", "The remaining notes are on the crystal's structure and ground state.", "Where a spin is spread over several atoms, as here, the gap in r²SCAN was typically about half of HSE06's in our tests."], "on_the_method": {"known_error": "We have no test on magnets or on bands as narrow as its electrons' and holes', whose masses depend strongly on the functional, and whose real carriers often hop as small polarons."}}, "run_times": {"this_property": ["r²SCAN single point with band energies, 6 runs (48 atoms, 40 k-points, spin-polarised): from 29 s (bands at 1 k-point) to 7.3 min (bands at 320 k-points) on 16 vCPUs (AMD EPYC), summing to 20 min.", "BoltzTraP2, band interpolation and Boltzmann transport (48 atoms, 8 bands, 101 irreducible k-points): 3 s on 4 vCPUs (AMD EPYC).", "Together these used 5.3 vCPU-hours."]}}